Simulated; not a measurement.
{"formula": "MgCdTe2", "space_group": "Cm", "property": "point defect", "of": {"defect": "interstitial H"}, "method": {"name": "DD-RSH-CAM supercell at one k-point, with the atoms held where r²SCAN+rVV10 left them after a search in PBEsol, and corrected for its size", "program": "VASP 6.6.1, with our DFT code for the band gap and the permittivities, and pydefect 0.10.1 for the correction", "known_error": "Hydrogen's levels were 0.13 eV from measured ones on average in eight semiconductors."}, "notes": ["Charges from +1 to −1 were calculated, in a supercell of 48 atoms whose images lie 12.1 Å apart. There, at one mean-value k-point, away from Γ, VASP relaxed eleven defect structures with PBEsol, and then, with r²SCAN+rVV10, the best at each charge that the defect held. A relaxation stops, often at its first step in the second functional, once it is predicted to gain under 4 meV more in the first or 8 meV in the second, and that gain is counted. One that runs out of steps may have up to 50 meV left. The size correction (after Kumagai and Oba) uses a static permittivity of 8.6 to 8.7 by axis.", "VASP then ran DD-RSH-CAM on four of the defect's structures and on the perfect cell, with the atoms held. Those are the states that were stable in r²SCAN or might become so, and the hybrid hasn't tested any other charge. The valence-band top is the perfect cell's highest level, moved by r²SCAN's step from its k-point to the true top, and the gap of 2.9 eV is DD-RSH-CAM's by our DFT code. These values leave out spin–orbit coupling, which narrows the ground state's gap by 0.25 eV. DD-RSH-CAM's share of exact exchange falls from 100% at short range to 17% at long range, which is the inverse of the crystal's electronic permittivity, and is half way between at 0.4 Å.", "Only its likeliest places were calculated, so a lower one may have been missed. Only the nearest neighbours are listed, so longer bonds may be left out.", "The remaining notes are on the crystal's structure and ground state.", "The gap in r²SCAN+rVV10 is typically 20 to 30% too narrow, by our tests.", "With spin–orbit coupling a gap in r²SCAN+rVV10 is usually too narrow, so it needn't be nearer the real one than the gap without."], "structure": {"cell": {"a": 15.197, "b": 4.586, "c": 7.92, "beta": 100.07}, "sites": [["Mg", "2a", 0, 0, 0], ["Mg", "2a", 0.2507, 0, 0.7508], ["Cd", "2a", 0.5011, 0, 0.5003], ["Cd", "2a", 0.7504, 0, 0.2471], ["Te", "2a", 0.065, 0, 0.6922], ["Te", "2a", 0.3123, 0, 0.4398], ["Te", "2a", 0.5613, 0, 0.1826], ["Te", "2a", 0.814, 0, 0.9322]], "relaxed_in": "r²SCAN+rVV10", "starting_structure": "a calculated one from the Alexandria database"}, "values": {"host_band_gap_eV": 2.93, "stable_charges": [1, -1], "transition_levels": [{"charges": "+1/-1", "above_valence_band_eV": 1.55, "below_conduction_band_eV": 1.38}]}, "ground_state": {"method": "r²SCAN+rVV10", "program": "our DFT code", "energy_above_hull_meV_per_atom": 2, "magnetic_order": "none"}, "notes_on_the_results": {"notes": ["As the Fermi level rises through the gap, the defect's charge goes from +1 to −1. (+1/−1) lies 1.55 eV above the valence-band top and 1.38 eV below the conduction-band bottom. It takes more than one electron at once (negative U), and there the charge 0 lies 0.57 eV higher.", "Counting from the valence-band top, the study from r²SCAN+rVV10's energies, in HSE06's gap of 2.4 eV, has (+1/−1) at 1.17 eV. That puts (+1/−1) 1.21 eV below HSE06's conduction-band bottom.", "At a charge of +1, it has 1 Te at 1.68 Å. At a charge of −1, it has 2 Mg at 1.90 to 1.93 Å, and 2 Mg atoms have moved 0.7 Å towards it."]}, "run_times": {"this_property": ["Our DFT code, r²SCAN DFPT permittivity and Born charges with their ground state (8 atoms, 72 k-points, further k-points of its own for the field's response): 49 s on 16 vCPUs (AMD EPYC).", "Our DFT code, RPA@r²SCAN dielectric matrix at one q-point with its ground state (8 atoms, 3 k-points, 1,133 empty bands, 150 eV screening cutoff): 35 s on 16 vCPUs (AMD EPYC).", "Our DFT code, DD-RSH-CAM single point (8 atoms, 36 k-points): 68 s on 16 vCPUs (AMD EPYC).", "Our DFT code, DD-RSH-CAM's screened stand-in single point with band energies (8 atoms, 36 k-points, bands at 1 k-point): 92 s on 16 vCPUs (AMD EPYC).", "Our DFT code, r²SCAN single point, 2 runs (8 atoms): 9 s (36 k-points) and 25 s (128 k-points) on 4 vCPUs.", "Our DFT code, r²SCAN single point with band energies (8 atoms, 36 k-points, bands at 100 k-points): 13 s on 16 vCPUs (AMD EPYC).", "Our DFT code, r²SCAN single point with band energies, 4 runs (8 atoms): from 8 s (36 k-points, bands at 10 k-points) to 24 s (80 k-points, bands at 4 k-points) on 4 vCPUs (AMD EPYC), summing to 51 s.", "Our DFT code, HSE06 single point with band energies (8 atoms, 36 k-points, bands at 1 k-point): 64 s on 16 vCPUs (AMD EPYC).", "Our DFT code, r²SCAN DFPT Γ-point phonons, permittivity and Born charges with their ground state (8 atoms, 72 k-points, further k-points of its own for the field's response): 1.8 min on 16 vCPUs (AMD EPYC).", "pydefect, finite-size charge corrections, 20 runs: 2 to 3 s each on 4 vCPUs (AMD EPYC), summing to 44 s.", "Its runs, timed or not, include those on the perfect crystal, and the semilocal search for the defect's structures."]}}